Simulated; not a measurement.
{"formula": "C12H17BrO2", "space_group": "P-1", "property": "orbital make-up of the electronic states", "method": {"name": "r²SCAN+rVV10, with Löwdin's projections of the states", "program": "our DFT code", "known_error": "In our tests on 61 crystals, our DFT code and VASP agreed within 0.05 eV on a centre and 1 point on a share nine times in ten, but another choice of orbitals often changes a share by 10 to 60% of itself, and typically moves a centre by 0.1 eV, or by 0.3 for an early metal's d and 0.7 for a metal's p."}, "notes": ["Our DFT code projects the states on free atoms' orbitals, made orthogonal by Löwdin's method, and our own script averages over energy, so counts and shares are approximate.", "A shell's centre is the mean energy of the middle 80% of its filled states, over all its element's atoms, and its marks are the means around their 10% and 90% points. Its count includes its share of the bonds, so a formally empty shell has one too.", "What a shell has below the lowest energy that is counted, as in the 2s bands of N, O and F, is left out, so its count can be short.", "Energies are from the valence-band top, and states are counted down to −12 eV. A shell may have gaps between its marks, so its centre is a mean and needn't be a level. Weight in a distant band can pull a mark far out, and the centre too.", "The shares of the highest filled and the lowest empty state are means over any states that are degenerate with them. Those within 0.3 eV can differ, since a flatter band nearby can outweigh that state.", "The rest of the states lies in shells that aren't named, such as most elements' outer s, or in no orbital, as between the atoms.", "These states are calculated without spin–orbit coupling, which would split Br 4p.", "The remaining notes are on the crystal's structure and ground state.", "In a crystal of molecules, the gap in r²SCAN+rVV10 was typically 35 to 45% narrower than by G₀W₀ in our tests."], "values": {"filled_shells": {"C 2p": {"electrons_per_atom": 2.8, "centre_eV": -4.56, "lower_mark_eV": -8.4, "upper_mark_eV": -2.0}, "H 1s": {"electrons_per_atom": 0.7, "centre_eV": -4.67, "lower_mark_eV": -9.2, "upper_mark_eV": -2.1}, "O 2p": {"electrons_per_atom": 4.6, "centre_eV": -3.43, "lower_mark_eV": -6.7, "upper_mark_eV": -0.2}, "Br 4p": {"electrons_per_atom": 5.1, "centre_eV": -2.07, "lower_mark_eV": -5.1, "upper_mark_eV": -1.2}}, "shares_within_0.3_eV_of_the_valence_band_top_percent": {"O 2p": 63, "C 2p": 30, "H 1s": 2, "Br 4p": 1, "the rest": 4}, "shares_within_0.3_eV_of_the_conduction_band_bottom_percent": {"C 2p": 50, "O 2p": 25, "Br 4p": 13, "H 1s": 3, "the rest": 9}, "shares_of_the_highest_filled_state_percent": {"O 2p": 63, "C 2p": 31, "H 1s": 2, "Br 4p": 1, "the rest": 4}, "shares_of_the_lowest_empty_state_percent": {"C 2p": 49, "O 2p": 25, "Br 4p": 14, "H 1s": 4, "the rest": 9}}, "structure": {"cell": {"a": 5.465, "b": 7.194, "c": 14.385, "alpha": 89.11, "beta": 87.83, "gamma": 78.79}, "sites": [["C", "2i", 0.0168, 0.3066, 0.2592], ["C", "2i", 0.0546, 0.6731, 0.8436], ["C", "2i", 0.0915, 0.1469, 0.1076], ["C", "2i", 0.2212, 0.6286, 0.4552], ["C", "2i", 0.2214, 0.9579, 0.3989], ["C", "2i", 0.2248, 0.0242, 0.1857], ["C", "2i", 0.2732, 0.1722, 0.2556], ["C", "2i", 0.358, 0.096, 0.3496], ["C", "2i", 0.3685, 0.7518, 0.3975], ["C", "2i", 0.4211, 0.6669, 0.299], ["C", "2i", 0.4192, 0.2291, 0.7617], ["C", "2i", 0.4613, 0.8884, 0.1573], ["H", "2i", -0.0288, 0.0708, 0.0708], ["H", "2i", 0.0024, 0.5461, 0.8745], ["H", "2i", 0.0218, 0.4416, 0.2915], ["H", "2i", 0.0354, 0.6387, 0.4274], ["H", "2i", 0.0369, 0.963, 0.3708], ["H", "2i", 0.1163, 0.7605, 0.7003], ["H", "2i", 0.0937, 0.9441, 0.2186], ["H", "2i", 0.1994, 0.9997, 0.4719], ["H", "2i", 0.2001, 0.675, 0.5274], ["H", "2i", 0.256, 0.6576, 0.8505], ["H", "2i", 0.2284, 0.1833, 0.0565], ["H", "2i", 0.2452, 0.6623, 0.2666], ["H", "2i", 0.315, 0.4801, 0.4534], ["H", "2i", 0.4149, 0.2475, 0.2261], ["H", "2i", 0.4014, 0.0421, 0.8788], ["H", "2i", 0.4519, 0.2488, 0.5711], ["H", "2i", 0.5242, 0.5214, 0.3074], ["O", "2i", 0.2022, 0.23, 0.7454], ["O", "2i", 0.4659, 0.8548, 0.6147], ["Br", "2i", 0.3899, 0.7017, 0.0667]], "relaxed_in": "r²SCAN+rVV10", "starting_structure": "a measured one from the Crystallography Open Database"}, "ground_state": {"method": "r²SCAN+rVV10", "program": "our DFT code", "energy_above_hull_meV_per_atom": 139, "magnetic_order": "none"}, "notes_on_the_results": {"notes": ["The remaining notes are on the crystal's structure and ground state.", "Its volume ends 8% smaller than in the measured structure from which it began. The calculation leaves out thermal and zero-point expansion."]}, "run_times": {"this_property": ["Our DFT code, r²SCAN+rVV10 single point with density of states (64 atoms, 60 k-points, 352-point k-mesh for the density of states): 4.3 min on 16 vCPUs (Intel Xeon)."]}}